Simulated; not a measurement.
{"formula": "NbMnIr2", "space_group": "P4/mmm", "property": "electric field gradients and quadrupole couplings", "method": {"name": "r²SCAN", "program": "dft", "known_error": "These runs use the DFT code's usual PAW data, as the ground state did."}, "notes": ["The gradients are for atoms at rest. Vzz is the tensor's principal value of largest size. A coupling is the size of eQVzz/h, for the isotope's tabulated quadrupole moment Q (Stone, IAEA, INDC(NDS)-0833, 2021).", "Spin–orbit coupling is left out, which can move the gradients at and beside Ir. In our tests it moved some heavy elements' by next to nothing, and Bi's in Bi₂Se₃ by over half.", "The gradients are those of the magnetic state, whose order, uneven filling of the orbitals or slight distortion can give a site a gradient or an asymmetry that the structure's symmetry forbids. Where it makes a site's atoms differ, the largest is given. An NQR line leaves out the hyperfine field of that order, which would split it.", "The remaining notes are on the crystal's structure and ground state.", "r²SCAN can give a metal moments that are too large, or that the real one lacks, and can choose the wrong order."], "caution": "Some of these results are doubtful; see the notes after them.", "structure": {"cell": {"a": 4.015, "c": 3.671}, "sites": [["Nb", "1a", 0, 0, 0], ["Mn", "1c", 0.5, 0.5, 0], ["Ir", "2e", 0, 0.5, 0.5]], "relaxed_in": "r²SCAN", "starting_structure": "a calculated one from the Alexandria database"}, "values": {"sites": {"Nb": {"Vzz_1e21_V_per_m2": -2.4, "asymmetry": 0.0, "isotope": "93Nb", "quadrupole_coupling_size_MHz": 18.6, "highest_NQR_line_MHz": 3.09}, "Mn": {"Vzz_1e21_V_per_m2": 0.81, "asymmetry": 0.0, "isotope": "55Mn", "quadrupole_coupling_size_MHz": 6.5, "highest_NQR_line_MHz": 1.95}, "Ir": {"Vzz_1e21_V_per_m2": 10.8, "asymmetry": 0.05, "Vzz_axis": "along c", "isotope": "191Ir", "quadrupole_coupling_size_MHz": 212, "highest_NQR_line_MHz": 106}}}, "ground_state": {"method": "r²SCAN", "program": "dft", "energy_above_hull_meV_per_atom": 15, "magnetic_order": "antiferromagnetic"}, "notes_on_the_results": {"notes": ["By Löwdin's projections in the DFT code, Ir's d orbitals hold 7.99 electrons, and dxy + dx²−y² − (dxz + dyz)/2 − dz² is −0.05, with z along the axis of Vzz. These counts move charge from anions to cations, so they compare only between sites with like neighbours, and to about 0.03 electron. A positive imbalance makes Vzz more positive, but uneven p orbitals, which aren't counted, often outweigh it.", "The gradient at Ir is less sure than the known error says.", "At Nb and Mn, a coarser mesh of k-points may change the gradient by up to a quarter, or by 0.04 × 10²¹ V/m² where it is small."]}, "run_times": {"this_property": ["r²SCAN single point with electric field gradients (8 atoms, 3,200 k-points, spin-polarised): 37 s on 16 vCPUs (Intel Xeon).", "r²SCAN single point with electric field gradients on a coarser k-mesh as a check (8 atoms, 1,536 k-points, spin-polarised): 95 s on 4 vCPUs (Intel Xeon).", "r²SCAN single point (8 atoms, 720 k-points, spin-polarised): 78 s on 4 vCPUs (AMD EPYC).", "Together these used 21 vCPU-minutes."]}}